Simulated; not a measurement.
{"formula": "Mg8RhPd2", "space_group": "C2/m", "property": "electric field gradients and quadrupole couplings", "method": {"name": "r²SCAN", "program": "our DFT code", "known_error": "In our tests on 74 crystals, 83 quadrupole couplings of various elements lay typically 10% from the measured ones, and within 25% four times in five, though small ones can be far off."}, "notes": ["The gradients are for atoms at rest. Vzz is the tensor's principal value of largest size. A coupling is the size of eQVzz/h, for the isotope's tabulated quadrupole moment Q (Stone, IAEA, INDC(NDS)-0833, 2021). A site's number counts its element's sites in the structure's order.", "The gradient at Pd is what is left of large parts that cancel. In our repeats of gradients over 0.3 × 10²¹ V/m² that passed our other checks, our DFT code's and VASP's sizes differed by over a quarter at 3 of 36 sites of Pd and 12 of 55 of Pt."], "caution": "Some of these results are doubtful; see the notes after them.", "values": {"sites": {"Mg1": {"Vzz_1e21_V_per_m2": 2.05, "asymmetry": 0.46, "Vzz_axis": "at 81° to its shortest bond (to Rh)", "isotope": "25Mg", "quadrupole_coupling_size_MHz": 9.85, "highest_NQR_line_MHz": 2.85}, "Mg2": {"Vzz_1e21_V_per_m2": -0.67, "asymmetry": 0.31, "Vzz_axis": "along its bonds to Mg and Rh", "isotope": "25Mg", "quadrupole_coupling_size_MHz": 3.23, "highest_NQR_line_MHz": 0.95}, "Mg3": {"Vzz_1e21_V_per_m2": 0.23, "asymmetry": 0.4, "Vzz_axis": "towards a neighbouring Pd", "isotope": "25Mg", "quadrupole_coupling_size_MHz": 1.1, "highest_NQR_line_MHz": 0.32}, "Mg4": {"Vzz_1e21_V_per_m2": 1.2, "asymmetry": 0.18, "Vzz_axis": "towards a neighbouring Mg", "isotope": "25Mg", "quadrupole_coupling_size_MHz": 5.76, "highest_NQR_line_MHz": 1.72}, "Rh": {"Vzz_1e21_V_per_m2": -2.16, "asymmetry": 0.4}, "Pd": {"Vzz_1e21_V_per_m2": 2.28, "asymmetry": 0.39, "isotope": "105Pd", "quadrupole_coupling_size_MHz": 36.4, "highest_NQR_line_MHz": 10.6}}}, "structure": {"cell": {"a": 14.791, "b": 4.508, "c": 6.466, "beta": 111.27}, "sites": [["Mg", "4i", 0.1097, 0, 0.4374], ["Mg", "4i", 0.1642, 0, 0.9248], ["Mg", "4i", 0.3235, 0, 0.7576], ["Mg", "4i", 0.4745, 0, 0.2306], ["Rh", "2a", 0, 0, 0], ["Pd", "4i", 0.3079, 0, 0.3254]], "relaxed_in": "r²SCAN", "starting_structure": "a calculated one from the Alexandria database"}, "ground_state": {"method": "r²SCAN", "program": "our DFT code", "energy_above_hull_meV_per_atom": 32, "magnetic_order": "none"}, "notes_on_the_results": {"notes": ["At Mg3, a coarser mesh of k-points changes the gradient by 9%.", "At Rh and Pd, a coarser mesh of k-points may change the gradient by up to a quarter, or by 0.04 × 10²¹ V/m² where it is small."]}, "run_times": {"this_property": ["Our DFT code, r²SCAN single point with electric field gradients, 2 runs (11 atoms): 12 s (480 k-points) and 19 s (960 k-points) on 16 vCPUs (AMD EPYC)."]}}